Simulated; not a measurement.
{"formula": "Ba3ZrNb5O12", "space_group": "P4/nmm", "property": "Bader charges", "method": {"name": "r²SCAN, with Bader's analysis of the density", "program": "our DFT code", "known_error": "In our tests on over 100 crystals, our DFT code's and VASP's mean charges of an element differed by 0.01 e in the median, and by about 0.3 e at most, in perchlorates, where our DFT code's match a calculation with all the electrons."}, "notes": ["Sites are numbered by element in the order of the structure's list, and are given only where an element's atoms differ by 0.05 e or more.", "A Bader charge is not an oxidation state: in a salt it's usually smaller, and in an alloy it also counts how the atoms share the space.", "Our own script averages the atoms' charges, and gives any maximum of the density on a bond between two like atoms of a non-metal or metalloid to those atoms.", "Electrons between the atoms, as in an electride, count as an atom's unless the density has a maximum there."], "values": {"mean_charges_e": {"Ba": 1.59, "Zr": 2.57, "Nb": 1.76, "O": -1.34}, "charges_of_unlike_sites_e": {"Nb1": 1.79, "Nb2": 1.74, "Nb3": 2.71, "Nb4": 1.28, "O1": -1.32, "O2": -1.36, "O3": -1.31, "O4": -1.37, "O5": -1.32, "O6": -1.37}, "mean_basin_volumes_Å3": {"Ba": 22.0, "Zr": 10.2, "Nb": 11.9, "O": 12.7}}, "structure": {"origin_choice": 2, "cell": {"a": 5.917, "c": 16.455}, "sites": [["Ba", "2a", 0.75, 0.25, 0], ["Ba", "4f", 0.75, 0.25, 0.2542], ["Zr", "2c", 0.25, 0.25, 0.1265], ["Nb", "2c", 0.25, 0.25, 0.3792], ["Nb", "2c", 0.25, 0.25, 0.6211], ["Nb", "2c", 0.25, 0.25, 0.873], ["Nb", "4e", 0, 0, 0.5], ["O", "2b", 0.75, 0.25, 0.5], ["O", "2c", 0.25, 0.25, 0.2494], ["O", "2c", 0.25, 0.25, 0.7542], ["O", "2c", 0.25, 0.25, 0.9966], ["O", "8j", 0, 0, 0.6286], ["O", "8j", 0.0057, 0.0057, 0.876]], "relaxed_in": "r²SCAN", "starting_structure": "a calculated one from the Materials Project"}, "ground_state": {"method": "r²SCAN", "program": "our DFT code", "energy_above_hull_meV_per_atom": 4, "magnetic_order": "none"}, "run_times": {"this_property": ["Our DFT code, r²SCAN single point with Bader charges (42 atoms, 144 k-points): 49 s on 16 vCPUs (Intel Xeon)."]}}